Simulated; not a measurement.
{"formula": "CaLu2S4", "space_group": "Pnma", "property": "spin–orbit splittings at the band edges", "method": {"name": "r²SCAN with spin–orbit coupling", "program": "dft", "known_error": "In our tests on 11 semiconductors with no atom heavier than tellurium, r²SCAN's split-off energies were typically 5% under the measured ones (in Carrier and Wei, arXiv:cond-mat/0403409), while its gaps are usually too narrow, and its spin splittings have had only one test against measurement (Sakano et al., arXiv:1205.3005)."}, "notes": ["The bands, and so the gap, were made self-consistent with spin–orbit coupling, with no atom moved.", "The crystal has an inversion, which with time reversal keeps every level twofold, so no band's spins are split.", "The remaining notes are on the crystal's structure and ground state.", "The gap in r²SCAN is typically 20 to 30% too narrow, by our tests."], "caution": "The crystal's structure or ground state is in some doubt; see the notes after the results.", "values": {"r²SCAN_gap_without_the_coupling_eV": 1.86, "r²SCAN_gap_with_the_coupling_eV": 1.85, "valence_top_at": "Γ", "conduction_bottom_at": "Γ", "valence_spin_splitting_meV": 0, "valence_spin_splitting_coefficient_α_eV_Å": 0, "conduction_spin_splitting_meV": 0, "conduction_spin_splitting_coefficient_α_eV_Å": 0}, "structure": {"cell": {"a": 12.756, "b": 3.824, "c": 12.949}, "sites": [["Ca", "4c", 0.1309, 0.25, 0.0841], ["Lu", "4c", 0.3522, 0.25, 0.2983], ["Lu", "4c", 0.3934, 0.25, 0.9179], ["S", "4c", 0.0317, 0.25, 0.8815], ["S", "4c", 0.2414, 0.25, 0.4739], ["S", "4c", 0.2833, 0.25, 0.7393], ["S", "4c", 0.4661, 0.25, 0.1186]], "relaxed_in": "r²SCAN", "starting_structure": "a measured one from the Crystallography Open Database"}, "ground_state": {"method": "r²SCAN", "program": "dft", "energy_above_hull_meV_per_atom": 0, "magnetic_order": "none"}, "notes_on_the_results": {"notes": ["Without the coupling, neither edge is a threefold level that lies clear of the other bands, so no split-off energy is given.", "The remaining notes are on the crystal's structure and ground state.", "Learned potentials relaxed some other structures of this formula and put them higher, and DFT didn't calculate them, so one may still be lower."]}, "run_times": {"this_property": ["r²SCAN+SOC single point with band energies (28 atoms, 20 k-points, with a search for the band edges over many further k-points): 39 s on 16 vCPUs (AMD EPYC)."]}}